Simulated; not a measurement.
{"property": "adsorption energy", "adsorbate": "SiHCl3", "adsorbate_name": "trichlorosilane", "adsorbate_formula": "HCl3Si", "surface": "bare α-Al₂O₃(0001)", "series": ["Adsorption of the chlorosilanes on bare α-Al₂O₃(0001), changing the number of Cl", "Adsorption of SiHCl3 on bare oxides, changing the oxide", "Adsorption of SiHCl3 on α-Al₂O₃(0001), changing how the surface is ended"], "definition": "The energy of the slab with one adsorbate, less those of the relaxed clean slab and the free adsorbate, so that a negative one means binding. It has no zero-point, thermal or spin–orbit term.", "method": "Plane-wave PAW DFT, with a dipole correction and Gaussian smearing of 0.01 eV, extrapolated to none. r²SCAN+rVV10 relaxed the slabs at a cutoff of 570 eV with the Γ point. rev-vdW-DF2, RPBE-D3, HSE06-D3 and ωB97M-V are self-consistent single points on those structures, at 510 eV (570 for ωB97M-V). D3 is the dftd3 library's, with zero damping for RPBE and Becke–Johnson damping for HSE06. The free adsorbate is in a box, at Γ. The DFT code's cutoffs are the middle of a smooth edge, and its single points have its search for lower electronic states. The slab's runs have no spin, and that with the adsorbate was tested for a magnetic state.", "slab": "The slab was cut from the bulk crystal, with 4 Al–O₃–Al layers, of which the lowest is held. Its back is bare and relaxed. Its cell has 56 Al and 84 O, and one adsorbate on one side, which is 0.73 per nm².", "search": "The learned potential PET-MAD with D3 and another learned potential proposed poses from 208 starts and 48 further moves. DFT took a few steps in 13 trials, and went on to relax 5. The search was for the whole molecule, and didn't look for its reactions, whose products may lie much lower. Starts were put in contact, so a barrier may lie between the gas and a structure here.", "known_errors": "Against 25 measured energies of small molecules on bare MgO, TiO₂ and ZnO, r²SCAN+rVV10 passed our check. It missed them by 0.12 eV on average (20% of their mean), always binding too strongly, and changes between like cases by 0.08 eV (23%). The other methods' errors in the energies were 9% in rev-vdW-DF2, 17% in RPBE-D3, 24% in HSE06-D3 and 19% in ωB97M-V. None of those adsorbates had Cl or Si, so this case counts as unchecked. In 76 adsorptions of molecules on silicon and, less often, its oxide and nitride, mostly weak ones, the mean differences from our values corrected to CCSD(T) were 8% (0.05 eV) for r²SCAN+rVV10, 10% for rev-vdW-DF2, 12% for ωB97M-V, 15% for RPBE-D3 and 17% for HSE06-D3. In 70 random cases, two searches that were at least as thorough as this one differed by over 0.05 eV in five (by up to 1.2 eV, or about 50%), and in a sixth only one of them found a minimum with the molecule whole. So a lower structure is missed in a few per cent or more. In 25 cases, 1.3 to 2 times the area moved the energy by 0.02 eV on average (1%), and 0.19 at most. In 27 cases on nine crystalline faces, a slab half as thick again moved it by 0.01 eV on average (1%) and 0.08 at most, but on rutile TiO₂(110) the thickness moved it by up to 0.3 eV (12%).", "adsorption_energy_eV": {"r²SCAN+rVV10": -1.39, "rev-vdW-DF2": -1.23, "RPBE-D3": -1.25, "HSE06-D3": -1.55, "ωB97M-V": -1.33}, "agreement": "The 5 functionals agree on the sign. They span 0.32 eV, or 23% of r²SCAN+rVV10's value.", "lower_product_from_another_start": {"about": "So in r²SCAN+rVV10 the whole adsorbate is at best metastable. The barrier to this wasn't calculated and may be high, and other products may lie lower.", "binding": "It is split into Cl2HSi (bonded to the surface's Al and O) and Cl (bonded to the surface's Al). Within the adsorbate 1 Si–Cl bond opened. Within the slab 2 Al–O bonds opened.", "energy_from_the_same_zero_eV": {"r²SCAN+rVV10": -2.11, "rev-vdW-DF2": -2.0, "RPBE-D3": -2.08, "HSE06-D3": -2.18, "ωB97M-V": -2.09}}, "in_r²SCAN+rVV10": {"geometry": {"about": "A bond here is a distance within 0.4 Å of the sum of two covalent radii, or 0.3 Å with H.", "binding": "Its Si is bonded to 1 O of the surface; 1 of its Cl is bonded to 1 Al of the surface; its H is bonded to 1 Al of the surface. Within the slab 1 Al–O bond opened.", "bonds_to_the_surface": {"adsorbate Si (which had bonds to 3 Cl and 1 H) to surface O (which had bonds to 3 Al)": {"ang": [1.67], "bond_index_ICOBI": [0.71]}, "adsorbate Cl (which had bonds to 1 Si) to surface Al (which had bonds to 3 O)": {"ang": [2.24], "bond_index_ICOBI": [0.57]}, "adsorbate H (which had bonds to 1 Si) to surface Al (which had bonds to 3 O)": {"ang": [1.69], "bond_index_ICOBI": [0.35]}}, "height_of_its_lowest_Si_over_the_outermost_Al_and_O_ang": 2.13, "its_most_changed_bonds_free_and_adsorbed_ang": {"Si–Cl": [[2.03, 2.359], [2.03, 2.058], [2.03, 2.051]], "Si–H": [[1.466, 1.661]]}, "largest_move_in_the_slab_but_for_H_ang": {"O": 0.57}, "shortest_distance_to_its_periodic_images_ang": 8.9}, "parts_of_the_energy_eV": {"straining_the_slab": 2.12, "straining_the_adsorbate": 3.35, "joining_the_two_in_those_shapes": -6.86}, "rVV10's_term_within_the_whole_eV": -0.37, "bader_charges_e": {"net_on_the_adsorbate's_atoms": -0.03, "at_its_closest_bonds_before_and_after": {"adsorbate Si (which had bonds to 3 Cl and 1 H)": [2.97, 3.04], "surface O (which had bonds to 3 Al)": [-1.71, -1.7], "adsorbate Cl (which had bonds to 1 Si)": [-0.77, -0.79], "adsorbate H (which had bonds to 1 Si)": [-0.66, -0.77]}}, "dipole_of_the_free_adsorbate_debye": 0.76, "shift_of_the_vacuum_level_on_adsorption_eV": 0.32, "vibrations": {"about": "Harmonic and unscaled. The slab is fixed but for atoms bonded to the adsorbate (unless 6.5 or more times as heavy as their partner), so some modes are partly the slab's. The zero-point change is with all of it fixed. The adsorbed list has only modes with over 12% of their kinetic energy on the adsorbate, so it may lack the Si–O and Al–Cl stretching against the surface, in which mostly the slab's lighter atom moves. Modes against the surface are rough, and those under 100 cm⁻¹ aren't listed.", "free_per_cm": [2303, 805, 803, 595, 593, 489, 250, 173, 173], "adsorbed_per_cm": [1653, 1451, 930, 805, 594, 577, 463, 451, 308, 271, 211, 210, 193, 115, 104], "change_of_zero_point_energy_on_adsorption_eV": 0.05}, "other_relaxed_structures": [{"binding": "2 of its Cl are each bonded to 1 Al of the surface.", "closest_bonds": ["adsorbate Cl (which had bonds to 1 Si) to surface Al (which had bonds to 3 O), 2.51 Å", "adsorbate Cl (which had bonds to 1 Si) to surface Al (which had bonds to 3 O), 2.61 Å"], "energy_from_the_same_zero_eV": -0.9}], "structure": {"about": "In Å, from the slab's nearest atom, with z along the outward normal.", "cell_ang": [[12.576, 0.0, 0.0], [-6.288, 10.891, 0.0], [0.0, 0.0, 28.0]], "adsorbate": ["Si 0.09 0.12 1.66", "H 0.43 -1.51 1.68", "Cl 1.89 0.37 2.62", "Cl -1.58 -0.33 2.77", "Cl -0.34 2.41 2.03"], "nearest_atoms_of_the_slab": ["O 0.00 0.00 0.00", "Al 0.42 -1.79 0.01", "Al -0.46 3.04 -0.12", "O 1.96 -2.19 -0.58", "O -0.89 -2.70 -0.54", "O -1.75 2.00 -0.61", "O 1.06 2.43 -0.67", "O 2.65 0.45 -0.60", "Al -1.41 0.47 -1.41", "O -2.51 -0.64 -0.54", "O -0.74 4.67 -0.56", "Al 3.98 1.49 -0.38", "O 1.03 -4.61 -0.53", "Al 1.41 1.07 -1.87"]}}, "orbital_levels_from_the_vacuum_eV": {"about": "A thin slab's edges differ from a thick crystal's, and may be those of either face. An empty level within 1.2 eV of the vacuum is left out.", "r²SCAN+rVV10": {"clean_slab_over_the_whole_zone": {"highest_filled": -6.63, "lowest_empty": -1.29}, "free_adsorbate": {"highest_filled": -8.33}, "with_the_adsorbate_on_the_mesh": {"highest_filled": -6.89, "lowest_empty": -1.97, "shares_of_those_on_the_adsorbate": [0.02, 0.79]}}, "HSE06": {"clean_slab_over_the_whole_zone": {"highest_filled": -7.37}, "free_adsorbate": {"highest_filled": -9.01}, "with_the_adsorbate_on_the_mesh": {"highest_filled": -7.67, "lowest_empty": -1.74, "shares_of_those_on_the_adsorbate": [0.02, 0.72]}}}, "runs_below": "They are those on the slab with its adsorbate, and any that ran out of memory. The references' had like inputs, and are left out with their warnings. The first steps were stopped after six on purpose, which the DFT code can call a failure.", "run_times": ["relaxations with a learned potential, and not DFT (145 atoms): 22 s on one shared H100.", "search for poses with the learned potential PET-MAD-S 1.6.0 and D3 (145 atoms): 1,581 s on 16 vCPUs (AMD EPYC).", "r²SCAN+rVV10 first steps from several poses in the DFT code, 4 runs (145 atoms): 179 to 349 s each on 8 vCPUs (AMD EPYC, Intel Xeon).", "r²SCAN+rVV10 relaxation, 4 runs (145 atoms): 97 to 166 s each on 8 vCPUs (AMD EPYC).", "r²SCAN+rVV10 forces at displaced structures, for vibrations, in the DFT code (145 atoms): 1,122 s on 8 vCPUs (AMD EPYC).", "r²SCAN+rVV10 single point, 3 runs (145 atoms): 130 to 247 s each on 8 vCPUs (AMD EPYC).", "rev-vdW-DF2 and RPBE single points, 2 runs (145 atoms): 56 to 63 s each on 8 vCPUs (AMD EPYC).", "HSE06 single point, 2 runs (145 atoms): 12 to 21 s each on one H200.", "ωB97M-V single point, 2 runs (145 atoms): 17 s each on one H200."]}